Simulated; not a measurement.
{"formula": "Tm6UO12", "space_group": "R-3", "property": "dielectric response", "method": {"name": "r²SCAN perturbation theory, at 0 K", "program": "our DFT code", "known_error": "In our tests against measurements, in r²SCAN, electronic permittivities under 5, in transition metals' compounds, were typically 10% off (4 crystals), and static ones under 20 were 4% off (85, mostly measured at room temperature); in oxides with 4f in the core, three electronic ones were within 7% and four static ones under 30 were 1 to 22% off, but no tested crystal had Pa or a heavier actinide."}, "notes": ["The indices and the reflectance, at normal incidence, hold well below the gap and above the vibrations, and the polarisability is by Clausius and Mossotti's relation. A single permittivity is a mean over directions, and the single index and the reflectance follow from the mean electronic permittivity. The principal indices are listed lowest first, and the birefringence is their spread.", "Tensors have x along a and y in the plane of a and b, and a Born tensor is that of the atom at its site's listed position, with a row for each direction of the field. An element's sites are numbered in the structure's order.", "The listed frequencies are harmonic, at Γ and transverse, with each degenerate set given once. Stability away from Γ wasn't calculated.", "The values leave out spin–orbit coupling.", "The remaining notes are on the crystal's structure and ground state.", "Tm is calculated as trivalent, with its 4f electrons held in the core, so their moment and levels are left out. Its PAW file is pslibrary's, regenerated with an added f projector that was set by agreement with VASP.", "Tm's empty 4f level may really lie below the conduction band, and narrow the gap.", "Where empty 5f levels set the gap, that in r²SCAN can be far narrower than a hybrid functional's, and we haven't tested it against measurement.", "With spin–orbit coupling a gap in r²SCAN is usually too narrow, so it needn't be nearer the real one than the gap without.", "The ground state's values with spin–orbit coupling are our DFT code's without it, plus the changes that VASP finds in r²SCAN, since our DFT code can't add it with our PAW files that hold 4f electrons in the core."], "caution": "The crystal's structure or ground state is in some doubt; see the notes after the results.", "structure": {"cell": {"a": 9.787, "c": 9.18}, "sites": [["Tm", "18f", 0.0356, 0.2499, 0.6403], ["U", "3a", 0, 0, 0], ["O", "18f", 0.029, 0.2187, 0.3964], ["O", "18f", 0.0331, 0.1976, 0.8851]], "relaxed_in": "r²SCAN", "starting_structure": "a calculated one from the Open Quantum Materials Database"}, "values": {"static_permittivity": 14.7, "electronic_permittivity": 4.15, "ionic_permittivity": 10.6, "refractive_index": 2.04, "principal_refractive_indices": [1.999, 2.057, 2.057], "birefringence": 0.057, "reflectance_below_the_gap": 0.117, "electronic_polarisability_Å3_per_formula_unit": 31.1, "static_permittivity_tensor": [[15.1, 0, 0], [0, 15.1, 0], [0, 0, 13.9]], "electronic_permittivity_tensor": [[4.23, 0, 0], [0, 4.23, 0], [0, 0, 4.0]], "born_charges_e": [{"site": "Tm", "mean": 3.81, "tensor": [[3.88, 0.31, -0.31], [0.19, 3.76, -0.27], [-0.41, 0.22, 3.79]]}, {"site": "U", "mean": 5.74, "tensor": [[6.24, -0.21, 0], [0.21, 6.24, 0], [0, 0, 4.74]]}, {"site": "O1", "mean": -2.49, "tensor": [[-2.72, -0.28, -0.1], [-0.2, -2.48, 0.15], [-0.01, -0.03, -2.28]]}, {"site": "O2", "mean": -2.27, "tensor": [[-1.79, 0.74, -0.32], [0.71, -2.74, 0.91], [-0.35, 0.9, -2.29]]}], "infrared_active_frequencies_cm-1": [102, 106, 127, 142, 171, 184, 242, 250, 335, 348, 376, 379, 412, 416, 512, 535, 584, 587], "permittivity_that_each_adds": [0.2, 1.26, 0.16, 1.16, 0.3, 0.04, 1.32, 0.1, 0.72, 2.67, 0.59, 0.42, 0.15, 0.88, 0.05, 0.27, 0.18, 0.09], "other_optical_frequencies_cm-1": [89, 116, 123, 125, 157, 189, 258, 269, 326, 353, 391, 391, 406, 472, 517, 524, 635, 741], "highest_polar_longitudinal_frequency_cm-1": 675}, "ground_state": {"method": "r²SCAN", "program": "our DFT code", "energy_above_hull_meV_per_atom": 0, "magnetic_order_without_4f_moments": "none"}, "notes_on_the_results": {"notes": ["Of the 10.6 that the ions add to the mean permittivity, 2.67 comes from the vibration at 348 cm⁻¹ (kinetic energy 91% O), 1.32 from that at 242 cm⁻¹ (85% O and 15% Tm) and 1.26 from that at 106 cm⁻¹ (62% Tm, 25% U and 13% O). The lowest vibration that adds 0.1 or more is at 102 cm⁻¹ (94% Tm), and adds 0.20. The polar vibrations' mean frequency, weighted by what each adds and taken over inverse squares, is 195 cm⁻¹.", "The lowest optical vibration's kinetic energy is 93% Tm, and the highest one's 100% O.", "The structure's symmetry forbids piezoelectricity.", "The remaining notes are on the crystal's structure and ground state.", "The ground state's band edges weren't searched for again with spin–orbit coupling, so its gap with that may be too wide."]}, "run_times": {"this_property": ["Our DFT code, r²SCAN DFPT Γ-point phonons, permittivity and Born charges with their ground state (19 atoms, 81 k-points, 200-point k-mesh for the field's response in a reduced basis): 10 min on 16 vCPUs (AMD EPYC)."]}}